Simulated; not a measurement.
{"formula": "C12H6MnN2O4", "space_group": "C2/c", "property": "dielectric response", "method": {"name": "r²SCAN+rVV10 finite displacements for the vibrations and the Born charges, by forces and Berry phases, and HSE06 perturbation theory for the electronic permittivity, at 0 K, in its magnetic order", "program": "dft", "known_error": "In our tests of this method on magnetic insulators in which HSE06 gave a value, most of them with a U, the electronic permittivity was typically 5% from the measured one (12 crystals, whose mean errors reached 10%), and the static one typically 7% (15, many measured at room temperature, whose mean errors reached 21%), but no tested crystal was molecular or hydrogen-bonded."}, "notes": ["Perturbation theory here doesn't take r²SCAN with spin, so the electronic permittivity is HSE06's, on the same structure.", "Harmonic stretches of bonds to H lie several per cent above the real ones.", "Any group that turns in the real crystal, and would add to the static permittivity, is held here in one orientation.", "The indices and the reflectance, at normal incidence, hold well below the gap and above the vibrations, and the polarisability is by Clausius and Mossotti's relation. A single permittivity is a mean over directions, and the single index and the reflectance follow from the mean electronic permittivity. The principal indices are listed lowest first, and the birefringence is their spread.", "Tensors have x along a and y in the plane of a and b, and a Born tensor is that of the atom at its site's listed position, with a row for each direction of the field. An element's sites are numbered in the structure's order.", "The listed frequencies are harmonic, at Γ and transverse, with each degenerate set given once. Stability away from Γ wasn't calculated.", "The remaining notes are on the crystal's structure and ground state.", "Without a U, the gap in r²SCAN+rVV10 of a compound with moments on an open d shell can be several times too narrow.", "r²SCAN+rVV10 can choose the wrong magnetic order, or give one to a crystal that really has none."], "caution": "Some of these results are doubtful; see the notes after them.", "structure": {"cell": {"a": 12.084, "b": 14.621, "c": 8.944, "beta": 132.87}, "sites": [["Mn", "4e", 0, 0.034, 0.25], ["C", "8f", 0.0604, 0.244, 0.249], ["C", "8f", 0.133, 0.3247, 0.2762], ["C", "8f", 0.1787, 0.0886, 0.7007], ["C", "8f", 0.2022, 0.1626, 0.209], ["C", "8f", 0.2274, 0.2587, 0.7782], ["C", "8f", 0.2405, 0.324, 0.2621], ["O", "8f", 0.1413, 0.0748, 0.7994], ["O", "8f", 0.1569, 0.0347, 0.5727], ["N", "8f", 0.0988, 0.163, 0.2233], ["H", "8f", 0.1104, 0.3882, 0.3131], ["H", "8f", 0.1462, 0.2621, 0.794], ["H", "8f", 0.2261, 0.0964, 0.1823]], "relaxed_in": "r²SCAN+rVV10", "starting_structure": "a measured one from the Crystallography Open Database"}, "values": {"static_permittivity": 3.77, "electronic_permittivity": 2.78, "ionic_permittivity": 0.99, "refractive_index": 1.67, "principal_refractive_indices": [1.475, 1.685, 1.827], "birefringence": 0.351, "reflectance_below_the_gap": 0.063, "electronic_polarisability_Å3_per_formula_unit": 25.8, "static_permittivity_tensor": [[4.55, 0, -0.46], [0, 3.79, 0], [-0.46, 0, 2.98]], "electronic_permittivity_tensor": [[3.33, 0, -0.1], [0, 2.84, 0], [-0.1, 0, 2.18]], "born_charges_e": [{"site": "Mn", "mean": 2.48, "tensor": [[2.3, 0, -0.18], [0, 2.81, 0], [-0.26, 0, 2.32]]}, {"site": "C1", "mean": 0.38, "tensor": [[0.75, 0.48, 0.12], [-0.09, 0.22, -0.04], [0.1, 0.07, 0.16]]}, {"site": "C2", "mean": -0.37, "tensor": [[-0.8, -0.42, -0.23], [-0.16, -0.22, -0.1], [-0.11, -0.03, -0.08]]}, {"site": "C3", "mean": 1.76, "tensor": [[2.15, 0.65, -0.9], [0.74, 1.61, 0.25], [-1.26, 0.72, 1.52]]}, {"site": "C4", "mean": 0.15, "tensor": [[0.03, -0.34, -0.04], [0.18, 0.37, 0.04], [0.06, 0.13, 0.04]]}, {"site": "C5", "mean": -0.21, "tensor": [[-0.02, 0.36, 0.09], [-0.15, -0.49, -0.02], [-0.14, -0.15, -0.13]]}, {"site": "C6", "mean": 0.2, "tensor": [[0.48, -0.19, 0.07], [0.01, 0.1, 0.09], [0.15, 0.1, 0.03]]}, {"site": "O1", "mean": -1.51, "tensor": [[-2.11, -0.85, 0.52], [-0.81, -1.32, -0.05], [1.05, 0.12, -1.1]]}, {"site": "O2", "mean": -1.45, "tensor": [[-1.08, -0.01, 0.49], [-0.11, -1.56, -0.16], [0.32, -0.62, -1.72]]}, {"site": "N", "mean": -0.61, "tensor": [[-0.68, -0.26, -0.01], [-0.15, -0.73, 0.09], [-0.07, -0.14, -0.41]]}, {"site": "H1", "mean": 0.12, "tensor": [[0.12, 0.12, 0.07], [0.07, 0.08, -0.02], [0.05, 0, 0.16]]}, {"site": "H2", "mean": 0.09, "tensor": [[-0.04, 0.04, -0.06], [0.02, 0.12, -0.01], [0.01, 0, 0.2]]}, {"site": "H3", "mean": 0.21, "tensor": [[0.04, -0.02, -0.03], [0.03, 0.43, 0.13], [-0.03, 0.09, 0.17]]}], "infrared_active_frequencies_cm-1": [81, 90, 105, 107, 129, 150, 154, 172, 179, 198, 207, 236, 236, 273, 290, 296, 346, 377, 414, 417, 424, 437, 504, 532, 597, 655, 674, 696, 700, 752, 772, 783, 789, 801, 867, 886, 888, 925, 926, 940, 1014, 1016, 1019, 1024, 1089, 1113, 1129, 1166, 1179, 1294, 1301, 1317, 1319, 1326, 1389, 1403, 1421, 1435, 1503, 1503, 1571, 1576, 1597, 1623, 1631, 1656, 3177, 3177, 3188, 3188, 3195, 3209], "permittivity_that_each_adds": [0.01, 0.09, 0.01, 0.01, 0.0, 0.01, 0.13, 0.07, 0.1, 0.04, 0.03, 0.04, 0.04, 0.0, 0.01, 0.13, 0.04, 0.01, 0.01, 0.02, 0.0, 0.02, 0.0, 0.0, 0.0, 0.0, 0.0, 0.02, 0.02, 0.0, 0.0, 0.0, 0.01, 0.0, 0.0, 0.01, 0.0, 0.0, 0.0, 0.0, 0.0, 0.0, 0.0, 0.0, 0.0, 0.0, 0.0, 0.0, 0.0, 0.0, 0.0, 0.0, 0.0, 0.0, 0.02, 0.01, 0.01, 0.0, 0.0, 0.0, 0.0, 0.04, 0.02, 0.0, 0.0, 0.0, 0.0, 0.0, 0.0, 0.0, 0.0, 0.0], "other_optical_frequencies_cm-1": [32, 67, 67, 101, 106, 108, 119, 142, 146, 157, 169, 199, 202, 205, 232, 255, 269, 298, 300, 343, 375, 414, 418, 430, 437, 505, 526, 602, 654, 676, 697, 701, 755, 778, 785, 792, 805, 865, 894, 897, 924, 925, 940, 1015, 1019, 1021, 1024, 1090, 1110, 1129, 1167, 1178, 1297, 1304, 1317, 1319, 1326, 1395, 1402, 1421, 1435, 1501, 1504, 1568, 1583, 1604, 1610, 1624, 1632, 3177, 3177, 3190, 3190, 3195, 3209], "highest_polar_longitudinal_frequency_cm-1": 3209}, "ground_state": {"method": "r²SCAN+rVV10", "program": "dft", "energy_above_hull_meV_per_atom": 219, "magnetic_order": "antiferromagnetic"}, "notes_on_the_results": {"notes": ["Of the 0.99 that the ions add to the mean permittivity, 0.13 comes from the vibration at 296 cm⁻¹ (kinetic energy 50% O and 39% Mn), 0.13 from that at 154 cm⁻¹ (39% O, 37% Mn and 22% C) and 0.10 from that at 179 cm⁻¹ (50% C, 26% Mn and 16% O). The polar vibrations' mean frequency, weighted by what each adds and taken over inverse squares, is 180 cm⁻¹.", "The lowest optical vibration's kinetic energy is 47% O, 34% C and 12% Mn, and the highest one's 92% H.", "The lowest vibration at Γ, at 32 cm⁻¹, is too near zero to tell whether the crystal would distort.", "Where the gap without exact exchange is narrow or closed, as it is here, HSE06's electronic permittivity can be far off.", "The structure's symmetry forbids piezoelectricity.", "For comparison, the crystal was relaxed again and calculated wholly in PBEsol, with a U of 3.9 eV on Mn, without dispersion forces. Its volume there is 8.2% larger. Its gap on the k-mesh is then 1.96 eV. That gives a mean electronic permittivity of 2.82 and a static one of 3.86, with the lowest vibration at 39 cm⁻¹. That relaxation, and any run in PBEsol with phonons or Berry phases, count in this record's times, but not in its values."]}, "run_times": {"this_property": ["r²SCAN+rVV10 finite-difference Γ-point phonons with their ground state (50 atoms, 48 k-points, spin-polarised): 2.3 h on 16 vCPUs (Intel Xeon).", "r²SCAN+rVV10 single point with Berry-phase polarisation, 76 runs (50 atoms, 5×5×5 k-mesh, spin-polarised): 49 s to 5.5 min each on 16 vCPUs, summing to 3.0 h.", "HSE06 single point (50 atoms, 16 k-points, spin-polarised): 3.2 min on 16 vCPUs (Intel Xeon).", "HSE06 DFPT permittivity and Born charges with their ground state (50 atoms, 16 k-points, further k-points of its own for the field's response, spin-polarised): 20 min on 32 vCPUs (Intel Xeon).", "PBEsol+U single point, 2 runs (50 atoms, spin-polarised): 13 s (16 k-points) and 41 s (60 k-points) on 16 vCPUs (AMD EPYC).", "PBEsol+U relaxation, 2 runs (50 atoms, 16 k-points, spin-polarised): 17 s (2 steps) and 47 s (11 steps) on 16 vCPUs (AMD EPYC).", "PBEsol+U single point with band energies, 2 runs (50 atoms, 60 k-points, spin-polarised): 34 s (bands at 26 k-points) and 97 s (bands at 61 k-points) on 16 vCPUs (AMD EPYC).", "PBEsol+U DFPT Γ-point phonons, permittivity and Born charges with their ground state (50 atoms, 3×3×3 k-mesh, further k-points of its own for the field's response, spin-polarised): 9.8 min on 16 vCPUs (Intel Xeon).", "Together these used 101 vCPU-hours."]}}